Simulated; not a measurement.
{"formula": "Y2TeSe2", "space_group": "Immm", "property": "point defect", "of": {"defect": "Zr on Y's site"}, "method": {"name": "r²SCAN+rVV10 supercell at one k-point, searched from several starting structures in PBEsol, corrected for its size, and set against HSE06's band edges", "program": "VASP 6.6.1, with our DFT code for the band edges and the permittivity, and pydefect 0.10.1 for the correction"}, "notes": ["Charges from +1 to −3 were calculated, in a supercell of 50 atoms whose images lie 12.0 Å apart. There, at one mean-value k-point, away from Γ, VASP relaxed 21 defect structures with PBEsol, and then, with r²SCAN+rVV10, the best at each charge that the defect held. A relaxation stops, often at its first step in the second functional, once it is predicted to gain under 4 meV more in the first or 8 meV in the second, and that gain is counted. One that runs out of steps may have up to 50 meV left. The size correction (after Kumagai and Oba) uses a static permittivity of 11.9 to 16.4 by axis.", "Where Zr has a partly filled d or f shell, its levels are less sure, since r²SCAN misplaces such a shell.", "Only the nearest neighbours are listed, so longer bonds may be left out.", "The remaining notes are on the crystal's structure and ground state.", "The gap in r²SCAN+rVV10 is typically 20 to 30% too narrow, by our tests.", "With spin–orbit coupling a gap in r²SCAN+rVV10 is usually too narrow, so it needn't be nearer the real one than the gap without."], "caution": "Some of these results are doubtful; see the notes after them.", "structure": {"cell": {"a": 4.225, "b": 5.631, "c": 13.301}, "sites": [["Y", "4i", 0, 0, 0.1658], ["Te", "2b", 0, 0.5, 0.5], ["Se", "4j", 0.5, 0, 0.3096]], "relaxed_in": "r²SCAN+rVV10", "starting_structure": "a calculated one, made by putting other elements into a structure from the Materials Project or the Crystallography Open Database and relaxing it with the learned potential PET-OMat"}, "values": {"host_band_gap_eV": 2.14, "stable_charges": [1, 0], "further_charges_may_be_stable": true, "transition_levels": [{"charges": "+1/0", "above_valence_band_eV": 1.69, "below_conduction_band_eV": 0.44, "kind": "electron localised at the defect"}], "formation_energy_with_fermi_level_at_valence_band_top_eV": {"+1": -0.9, "0": 0.8, "-1": 3.04, "-2": 5.54}, "formation_energy_with_fermi_level_in_mid_gap_eV": 0.17, "growth_for_these_energies": {"favours_the_defect": "most", "chemical_potentials_from_elements_at_0_K_eV": {"Zr": -1.51, "Y": -2.97}, "in_equilibrium_with": ["the phases into which the crystal would decompose, in its place", "solid Y₂Se₃ from the Materials Project", "solid Y₂Te₃ from the Materials Project", "solid ZrSe from the Materials Project", "solid ZrTe₂ from the Materials Project"]}, "unpaired_electrons": {"+1": 0, "0": 1}, "capture_of_a_carrier": {"charge_before": 0, "captures": "hole", "zero_phonon_line_eV": 1.69, "relaxation_energy_eV": 0.29, "mean_phonon_energy_meV": 22, "huang_rhys_factor": 13.6, "classical_barrier_to_nonradiative_capture_eV": 1.68, "emission_peak_if_radiative_eV": 1.4, "emission_width_at_300_K_eV": 0.3}}, "ground_state": {"method": "r²SCAN+rVV10", "program": "our DFT code", "energy_above_hull_meV_per_atom": 14, "magnetic_order": "none"}, "notes_on_the_results": {"notes": ["Aligned by the mean electrostatic potential, HSE06's valence-band top lies 0.25 eV below r²SCAN+rVV10's, and its conduction-band bottom 0.15 eV above r²SCAN+rVV10's, whose gap is 1.74 eV with the supercell's settings. These values leave out spin–orbit coupling, which narrows the ground state's gap by 0.15 eV. Unless it is said below, a deep level stays put while those edges move, so its depth changes by that edge's shift.", "At the level (+1/0) the electron is localised on a single Zr (one with 4 Se and 2 Te neighbours). Its energy is taken from the orbital that it fills, in the distorted cell with that orbital empty, since r²SCAN would spread it out, and moves with the conduction-band bottom from r²SCAN to HSE06. It isn't known whether the defect can turn negative, since no starting structure put a second electron into the first one's distortion.", "At a charge of +1, it has 4 Se at 2.70 to 2.73 Å and 2 Te at 2.93 Å, where Y had 4 Se at 2.84 Å and 2 Te at 3.05 Å. At a charge of 0 the defect has the localised electron. 63% of its orbital is on one Zr. The Zr's 4 bonds to Se, of 2.70 to 2.73 Å, lengthen by between 0.01 and 0.04 Å, and its 2 bonds to Te, of 2.93 Å, lengthen by between 0.05 and 0.13 Å.", "These energies put the crystal 14 meV per atom above its competing phases of other formulas, which is within the functional's error, so it is taken as level with them, which narrows the chemical potentials' range or fixes them.", "At a charge of 0 the defect can capture a hole from the valence-band top, which frees 1.69 eV. The atoms then move, by 2.4 amu^½ Å in mass-weighted distance, and give 0.29 eV to phonons, so the emission peaks at 1.40 eV. Of that relaxation, 0.13 eV is the correction for the cell's size, mostly for the ions' polarisation beyond it. The motion and its forces are only those within the cell. By the forces that set off that motion, the phonons' mean energy is 22 meV, and so the Huang–Rhys factor is 14. That makes the band 0.19 eV wide at half its height in the cold, and 0.30 eV at 300 K. The two states' parabolas cross 1.7 eV up, which is the classical barrier to capture without light. Any error in HSE06's gap passes into these energies. Stiff modes rule the phonons' mean energy, so the Huang–Rhys factor is a lower bound. This isn't the light of a transition within Zr's own d or f shells, which wasn't calculated. In our tests in GaN, this method's emission peaks were 0.15 to 0.9 eV too low.", "With the Fermi level at the valence-band top, the formation energy is 8.39 eV at a charge of −3. By these runs that charge is never stable, and in a larger cell the defect may not keep it.", "With the Fermi level less than 0.90 eV above the valence-band top its energy is below zero, so it would form until it had pushed the Fermi level back."], "on_the_method": {"known_error": "Twenty donors' levels were 0.15 eV from measured ones on average, but the seven deeper than 0.1 eV were 0.4 off and the worst 1.4; formation energies were 0.5 eV off for Schottky and Frenkel pairs, nearly all in halides, and a like calculation of neutral oxygen vacancies was 0.8 eV off."}}, "run_times": {"this_property": ["Our DFT code, r²SCAN single point, 2 runs (5 atoms): 6 s (64 k-points) and 6 s (240 k-points) on 4 vCPUs.", "Our DFT code, r²SCAN single point with band energies, 2 runs (5 atoms, 64 k-points): 5 s (bands at 9 k-points) and 10 s (bands at 78 k-points) on 4 vCPUs.", "Our DFT code, HSE06 single point with band energies (5 atoms, 72 k-points, bands at 5 k-points): 83 s on 16 vCPUs (Intel Xeon).", "Our DFT code, r²SCAN single point with band energies (5 atoms, 135 k-points, bands at 4 k-points): 10 s on 4 vCPUs (Intel Xeon).", "Our DFT code, r²SCAN DFPT Γ-point phonons, permittivity and Born charges with their ground state (5 atoms, 96 k-points, further k-points of its own for the field's response): 27 s on 16 vCPUs (Intel Xeon).", "pydefect, finite-size charge corrections, 31 runs: 2 to 3 s each on 4 vCPUs (AMD EPYC), summing to 72 s.", "Its runs, timed or not, include those on the perfect crystal, and any on an element, but not those behind its hull of competing phases."]}}